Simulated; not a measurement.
{"material": "amorphous SiO₂/largely crystalline HfO₂ with an oxide layer of 75% Ta and 25% Gd", "family": "dipole layers between amorphous silica and largely crystalline hafnia", "design": {"dopant": "Gd", "codopant": "Ta", "share": 75}, "added_cations_1e14_per_cm2": {"Gd": 1.81, "Ta": 5.44}, "method": "Learned potentials made this structure. NEP89 quenched the two films, and PET-MAD relaxed them, and then, with every mass set to 25 u, melted the middle of the stack at 5000 K, held it at 3200 K for 4.5 ps, cooled it to 1400 K in 9 ps and then to 100 K, and relaxed it. r²SCAN in VASP at 420 eV (PAW, Γ point, dipole correction) then relaxed it for up to 12 steps, towards 0.12 eV/Å. Atoms tagged 0 stayed where the potentials put them, and those tagged 2 moved as one body. A threshold shift is the vacuum step of a blank, which is the same stack with a layer of HfO₂, less this stack's. The learned potential is poor for open 4f shells, so it melted Y in place of Gd, and only the DFT relaxation tells the two apart. There Gd is trivalent, with its 4f electrons held in the core, so their levels are left out of the gap. Our DFT code has no PAW file of Eu, Gd or Yb with 4f in the core, so VASP calculated these cells. The undoped ones are our DFT code's.", "check_against_measurements": "This method missed its check: for six elements, differences between mean shifts were 0.32 V off, where 0.25 was allowed and predicting no change gives 0.44. That supports a large change's direction, and not its size. The other quantities are unchecked. Measured with Gd alone, in other stacks: about −0.35 V from a cap of unknown dose, though +0.11 V without the gate's silicon overlayer (Caraveo-Frescas et al., Applied Physics Letters, 2012).", "limits": "There is no silicon channel, gate metal or fixed charge, and the layer was put at the interface by hand. The potentials have no explicit long-range electrostatics. PET-MAD's energies favour large dipoles more than r²SCAN's do, so it probably exaggerates differences between layers. The slab's free faces can set its gap. The melt's height is fixed by an assumed volume for each oxide, which the added thickness mostly repeats.", "note": "This is one small glass. Its step scatters from glass to glass by 0.6 to 1.2 V, depending on the layer, so only the mean of many is a prediction. A state's shares are of its weight inside VASP's PAW spheres, and another division would give other shares.", "zero_of_the_shifts": "The blank only adds HfO₂ to HfO₂, which should shift nothing, yet its vacuum step lies 0.26 ± 0.05 V from that of the stack with no layer, for an unknown cause. So the zero of these shifts is unsure by about that much, and those from the blank were mostly more negative than the measured ones. This layer's mean shift is negative from the blank and positive from the stack with no layer, so the calculation doesn't show which way it moves a threshold.", "threshold_shift_of_all_cells_V": {"mean": -0.2, "standard_error": 0.069, "cells": 125, "mean_from_the_stack_with_no_layer": 0.067}, "r2SCAN": {"vacuum_step_hafnia_less_silica_eV": -0.882, "slab_gap_eV": 3.553, "highest_filled_state_shares": {"O": 0.91, "Si": 0.0, "Hf": 0.07, "Gd": 0.01, "Ta": 0.0}, "lowest_empty_state_shares": {"O": 0.12, "Si": 0.01, "Hf": 0.02, "Gd": 0.02, "Ta": 0.83}, "threshold_shift_V": -0.909, "largest_force_left_eV_per_angstrom": 0.212, "dopants": {"Gd": {"effective_coordination_number": 5.41, "oxygen_bond_angstrom": 2.234, "share_of_its_oxygens_on_Si": 0.18, "share_of_its_oxygens_on_Hf": 0.91}, "Ta": {"effective_coordination_number": 4.75, "oxygen_bond_angstrom": 1.919, "share_of_its_oxygens_on_Si": 0.12, "share_of_its_oxygens_on_Hf": 0.64}}, "Si_O_Si_bridges": 45, "oxygens_on_one_Si": 6, "O_O_bonds": 0}, "structure_from_the_learned_potentials": {"cell_angstrom": [10.5, 10.5, 30.0], "elements": "O O Si O Si O Si O O O O Si O Si O O Si O O O O O O Si O O O O Si O O O Si Si Si O O Si O O Si O Si O O Si Si O O Si O Si Si O Si Si O O O O O O O O O O O Si O O Si Si Hf O O Hf O Hf Hf O O O O O O Hf O Hf O O O O O Hf Hf O Hf Hf O O Hf Hf O O Hf Hf Hf O O Hf O Hf O O O O O O Hf Hf O O O Hf O Hf O O O O O O O O O O O O Hf O O O Hf Hf Gd Gd O O Ta O O Ta O O Ta O O Ta O O O O O O O O Ta O O Ta", "tags": "11100011000100101010111111001111011110100100110001010000101110011011010122222211221222221121222212211121121121211122221212121121112111112112112111111111111111111111111111", "positions_angstrom": [[6.594, 2.324, 10.479], [3.333, 5.939, 9.952], [0.586, 6.306, 11.041], [10.055, 2.446, 9.159], [4.059, 4.326, 6.209], [10.076, 6.903, 8.0], [3.419, 6.544, 11.462], [8.127, 1.144, 12.859], [9.13, 8.247, 6.122], [6.52, 6.773, 7.963], [8.006, 0.011, 6.054], [4.647, 9.069, 10.712], [5.602, 4.932, 6.143], [1.937, 6.441, 5.901], [1.087, 7.433, 9.963], [5.473, 0.71, 6.791], [6.344, 5.675, 12.149], [7.048, 4.171, 8.195], [7.131, 7.078, 12.225], [9.766, 10.467, 7.907], [8.962, 0.468, 10.392], [5.558, 7.939, 10.032], [3.719, 9.718, 9.564], [3.132, 0.723, 9.584], [4.81, 3.895, 9.715], [9.777, 6.838, 11.817], [3.003, 5.303, 5.363], [2.064, 6.485, 7.526], [9.063, 0.173, 11.98], [6.888, 4.913, 10.813], [2.098, 3.54, 9.561], [1.997, 5.484, 14.963], [3.913, 1.186, 6.635], [8.435, 7.714, 11.51], [6.408, 3.794, 9.72], [5.616, 10.249, 11.326], [1.911, 6.158, 12.024], [9.46, 9.825, 6.417], [4.716, 5.856, 12.181], [7.665, 1.368, 8.248], [1.809, 9.397, 6.158], [8.14, 7.805, 9.908], [6.841, 5.403, 7.14], [6.835, 9.361, 8.167], [8.636, 9.142, 12.176], [0.558, 3.383, 10.088], [6.793, 7.977, 9.022], [0.389, 10.054, 5.633], [3.007, 0.001, 5.926], [5.489, 1.407, 11.293], [3.948, 2.685, 5.916], [3.397, 4.475, 9.255], [1.074, 7.456, 8.361], [0.328, 6.162, 5.596], [9.141, 1.09, 8.923], [9.542, 6.713, 6.474], [9.506, 1.024, 18.941], [3.537, 4.511, 7.689], [4.087, 1.61, 10.517], [5.236, 1.905, 12.822], [0.099, 4.926, 10.313], [3.166, 1.264, 8.081], [1.465, 8.93, 7.721], [0.65, 2.737, 11.584], [3.666, 8.155, 11.648], [2.218, 7.992, 5.396], [0.14, 0.32, 12.432], [7.629, 4.345, 14.714], [8.254, 5.712, 6.36], [1.706, 0.713, 10.352], [6.946, 0.243, 7.297], [1.301, 1.259, 11.841], [9.711, 8.626, 24.2], [2.707, 2.128, 22.631], [7.956, 4.532, 24.627], [7.96, 0.718, 23.112], [9.705, 2.131, 22.628], [4.458, 0.718, 23.115], [8.363, 1.525, 14.802], [7.583, 0.75, 16.556], [2.708, 7.376, 22.615], [0.959, 9.77, 24.632], [5.524, 6.422, 15.67], [7.962, 9.775, 24.633], [9.709, 4.849, 22.812], [6.21, 8.627, 24.204], [6.208, 10.103, 22.822], [0.961, 5.964, 23.095], [7.898, 6.628, 20.902], [0.386, 3.612, 20.298], [4.456, 9.774, 24.637], [1.009, 6.16, 20.966], [9.714, 7.377, 22.612], [2.71, 3.382, 24.213], [6.208, 3.385, 24.208], [7.957, 2.089, 24.584], [4.38, 4.692, 19.306], [9.707, 3.383, 24.21], [9.71, 10.103, 22.816], [9.0, 3.651, 14.218], [0.641, 10.159, 19.264], [9.492, 2.246, 20.564], [4.46, 2.087, 24.588], [4.441, 9.572, 17.476], [6.107, 7.425, 20.455], [0.959, 0.717, 23.11], [2.564, 2.441, 17.191], [9.235, 9.061, 19.62], [0.959, 7.328, 24.57], [9.768, 7.34, 20.439], [0.959, 4.526, 24.628], [0.96, 4.938, 19.039], [1.848, 8.508, 18.352], [2.742, 0.06, 19.653], [6.209, 4.85, 22.807], [7.962, 7.334, 24.566], [6.204, 2.129, 22.628], [2.711, 4.847, 22.814], [2.562, 7.52, 20.439], [7.96, 5.967, 23.093], [2.647, 3.421, 19.099], [4.46, 4.531, 24.629], [6.47, 9.115, 19.396], [2.709, 8.625, 24.203], [0.891, 1.05, 20.9], [8.04, 10.1, 18.292], [0.955, 2.084, 24.585], [4.544, 6.119, 20.893], [5.987, 3.625, 18.729], [3.916, 4.294, 17.001], [6.211, 7.38, 22.614], [4.237, 4.128, 14.213], [4.481, 3.383, 20.811], [5.95, 6.346, 18.599], [2.741, 6.041, 19.02], [4.309, 1.534, 15.657], [4.462, 7.333, 24.566], [0.955, 8.687, 20.689], [6.384, 2.426, 20.511], [2.709, 10.101, 22.819], [7.986, 3.526, 20.527], [4.66, 0.877, 20.967], [4.459, 5.966, 23.093], [2.862, 1.951, 20.507], [5.926, 2.155, 17.128], [0.435, 3.994, 15.214], [1.803, 9.538, 15.36], [9.986, 9.644, 17.335], [4.739, 10.291, 19.294], [2.167, 2.707, 15.156], [2.529, 1.379, 12.888], [0.209, 10.499, 15.879], [6.433, 0.946, 18.931], [6.887, 3.035, 15.33], [6.846, 6.618, 16.932], [6.769, 4.93, 13.509], [7.864, 0.996, 21.089], [3.79, 2.291, 14.055], [3.293, 7.251, 16.26], [9.312, 10.154, 14.76], [8.009, 5.402, 15.941], [9.979, 6.23, 18.806], [1.542, 0.729, 17.417], [4.087, 1.564, 18.347], [10.184, 1.85, 15.648], [4.291, 8.629, 20.319], [3.724, 5.434, 15.538], [0.965, 3.859, 17.281], [7.515, 8.277, 17.064], [2.816, 8.884, 16.845]]}, "structure_after_r2SCAN": {"cell_angstrom": [10.5, 10.5, 30.0], "elements": "O O Si O Si O Si O O O O Si O Si O O Si O O O O O O Si O O O O Si O O O Si Si Si O O Si O O Si O Si O O Si Si O O Si O Si Si O Si Si O O O O O O O O O O O Si O O Si Si Hf O O Hf O Hf Hf O O O O O O Hf O Hf O O O O O Hf Hf O Hf Hf O O Hf Hf O O Hf Hf Hf O O Hf O Hf O O O O O O Hf Hf O O O Hf O Hf O O O O O O O O O O O O Hf O O O Hf Hf Gd Gd O O Ta O O Ta O O Ta O O Ta O O O O O O O O Ta O O Ta", "tags": "11100011000100101010111111001111011110100100110001010000101110011011010122222211221222221121222212211121121121211122221212121121112111112112112111111111111111111111111111", "positions_angstrom": [[6.536, 2.282, 10.498], [3.33, 5.918, 9.945], [0.6, 6.289, 11.041], [10.055, 2.446, 9.159], [4.059, 4.326, 6.209], [10.076, 6.903, 8.0], [3.422, 6.508, 11.463], [7.919, 0.967, 12.803], [9.13, 8.247, 6.122], [6.52, 6.773, 7.963], [8.006, 0.011, 6.054], [4.621, 9.054, 10.72], [5.602, 4.932, 6.143], [1.937, 6.441, 5.901], [1.089, 7.422, 9.963], [5.473, 0.71, 6.791], [6.32, 5.567, 12.178], [7.048, 4.171, 8.195], [7.157, 6.94, 12.285], [9.766, 10.467, 7.907], [8.924, 0.441, 10.365], [5.566, 7.954, 10.041], [3.701, 9.697, 9.559], [3.089, 0.694, 9.579], [4.799, 3.86, 9.701], [9.784, 6.788, 11.817], [3.003, 5.303, 5.363], [2.064, 6.485, 7.526], [8.948, 0.089, 11.94], [6.882, 4.85, 10.822], [2.101, 3.512, 9.563], [1.666, 5.249, 15.264], [3.913, 1.186, 6.635], [8.41, 7.598, 11.505], [6.394, 3.752, 9.716], [5.552, 10.238, 11.367], [1.917, 6.122, 12.024], [9.46, 9.825, 6.417], [4.708, 5.808, 12.171], [7.665, 1.368, 8.248], [1.809, 9.397, 6.158], [8.123, 7.701, 9.902], [6.841, 5.403, 7.14], [6.835, 9.361, 8.167], [8.574, 9.051, 12.096], [0.56, 3.372, 10.086], [6.793, 7.977, 9.022], [0.389, 10.054, 5.633], [3.007, 0.001, 5.926], [5.417, 1.394, 11.336], [3.948, 2.685, 5.916], [3.392, 4.453, 9.254], [1.074, 7.456, 8.361], [0.328, 6.162, 5.596], [9.141, 1.09, 8.923], [9.542, 6.713, 6.474], [9.338, 0.568, 18.889], [3.537, 4.511, 7.689], [4.022, 1.587, 10.529], [5.091, 1.882, 12.856], [0.116, 4.916, 10.299], [3.166, 1.264, 8.081], [1.465, 8.93, 7.721], [0.625, 2.689, 11.566], [3.654, 8.119, 11.642], [2.218, 7.992, 5.396], [0.01, 0.285, 12.422], [7.42, 3.992, 14.698], [8.254, 5.712, 6.36], [1.633, 0.653, 10.302], [6.946, 0.243, 7.297], [1.192, 1.174, 11.794], [9.49, 8.157, 24.143], [2.486, 1.66, 22.574], [7.735, 4.064, 24.57], [7.738, 0.25, 23.054], [9.484, 1.662, 22.571], [4.237, 0.25, 23.058], [8.134, 1.192, 14.78], [7.388, 0.383, 16.541], [2.486, 6.907, 22.558], [0.738, 9.302, 24.575], [5.389, 5.982, 15.808], [7.741, 9.306, 24.576], [9.488, 4.38, 22.755], [5.988, 8.158, 24.147], [5.986, 9.634, 22.765], [0.739, 5.495, 23.038], [7.681, 6.197, 20.857], [0.266, 3.086, 20.372], [4.234, 9.305, 24.58], [0.785, 5.694, 20.929], [9.493, 6.908, 22.555], [2.488, 2.913, 24.156], [5.987, 2.916, 24.151], [7.736, 1.62, 24.527], [4.166, 4.25, 19.295], [9.486, 2.914, 24.153], [9.489, 9.634, 22.759], [8.758, 3.247, 14.18], [0.453, 9.678, 19.199], [9.306, 1.761, 20.529], [4.239, 1.618, 24.531], [4.26, 9.325, 17.399], [5.889, 6.993, 20.425], [0.738, 0.249, 23.053], [2.358, 2.068, 17.155], [9.048, 8.585, 19.525], [0.738, 6.859, 24.513], [9.545, 6.874, 20.384], [0.738, 4.058, 24.571], [0.752, 4.452, 19.111], [1.666, 8.11, 18.196], [2.519, -0.377, 19.601], [5.988, 4.381, 22.75], [7.74, 6.865, 24.509], [5.983, 1.66, 22.571], [2.49, 4.378, 22.757], [2.369, 7.042, 20.404], [7.738, 5.498, 23.036], [2.43, 3.012, 19.082], [4.239, 4.062, 24.572], [6.272, 8.69, 19.4], [2.487, 8.156, 24.146], [0.664, 0.527, 20.857], [7.844, 9.68, 18.264], [0.733, 1.615, 24.528], [4.315, 5.682, 20.865], [5.79, 3.224, 18.739], [3.689, 3.946, 17.034], [5.99, 6.911, 22.557], [3.923, 4.043, 14.186], [4.26, 2.926, 20.779], [5.773, 5.909, 18.642], [2.504, 5.6, 18.987], [4.03, 1.315, 15.64], [4.241, 6.864, 24.509], [0.757, 8.188, 20.569], [6.183, 1.98, 20.485], [2.488, 9.632, 22.762], [7.809, 3.038, 20.455], [4.435, 0.43, 20.93], [4.238, 5.497, 23.036], [2.642, 1.512, 20.445], [5.704, 1.772, 17.116], [0.088, 3.726, 15.374], [1.498, 9.141, 15.186], [9.774, 9.242, 17.254], [4.538, 9.852, 19.253], [1.914, 2.507, 15.132], [2.424, 1.214, 12.834], [-0.061, 10.103, 15.771], [6.224, 0.517, 18.907], [6.619, 2.699, 15.273], [6.744, 6.175, 17.007], [6.653, 4.739, 13.514], [7.664, 0.526, 21.032], [3.566, 2.175, 14.053], [3.219, 7.126, 16.058], [9.016, 9.828, 14.647], [7.902, 4.956, 15.968], [9.735, 5.702, 18.799], [1.466, 0.244, 17.237], [3.841, 1.212, 18.385], [9.94, 1.476, 15.646], [4.063, 8.161, 20.226], [3.448, 5.206, 15.645], [0.686, 3.326, 17.389], [7.347, 7.878, 17.078], [2.59, 8.707, 16.727]]}, "run_times": ["melt and quench of 2 cells with the learned potential PET-MAD, 64 runs (170 atoms): 2,797 to 6,468 s each on 4 vCPUs (AMD EPYC, Intel Xeon).", "r²SCAN relaxation in VASP, 127 runs (170 atoms): 1,144 to 11,300 s each on 16 vCPUs (AMD EPYC, Intel Xeon).", "HSE06 single point in VASP, 4 runs (170 atoms): 1,618 to 2,633 s each on 16 vCPUs (AMD EPYC)."]}